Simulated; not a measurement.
{"formula": "Y3CuO6", "space_group": "P-1", "property": "point defect", "of": {"defect": "C on O's site", "site": ["O", "2i", 0.1499, 0.2904, 0.388]}, "method": {"name": "r²SCAN supercell at one k-point, searched from several starting structures in PBEsol, corrected for its size, and set against HSE06's band edges", "program": "VASP 6.6.1, with our DFT code for the band edges and the permittivity, and pydefect 0.10.1 for the correction", "known_error": "Twenty-four acceptors' levels were 0.26 eV from measured ones on average, and mostly too deep; formation energies were 0.5 eV off for Schottky and Frenkel pairs, nearly all in halides, and a like calculation of neutral oxygen vacancies was 0.8 eV off."}, "notes": ["The remaining notes are on the crystal's structure and ground state.", "In our tests on oxides and fluorides of Cu or Ag that is beyond divalent, the gap in r²SCAN was typically 45 to 65% narrower than HSE06's, which may itself be too wide."], "caution": "Some of these results are doubtful; see the notes after them.", "values": {"host_band_gap_eV": 2.26, "stable_charges": [4, 1, 0], "further_charges_may_be_stable": true, "transition_levels": [{"charges": "+4/+1", "above_valence_band_eV": 1.76, "below_conduction_band_eV": 0.5}, {"charges": "+1/0", "above_valence_band_eV": null, "below_conduction_band_eV": null}], "formation_energy_with_fermi_level_at_valence_band_top_eV": {"+4": 2.3, "+2": 6.14, "+1": 7.57, "0": null}, "formation_energy_with_fermi_level_in_mid_gap_eV": null, "growth_for_these_energies": {"chemical_potentials_from_elements_at_0_K_eV": {"C": -5.32, "O": -0.02}, "in_equilibrium_with": ["the phases into which the crystal would decompose, in its place", "solid Y₂O₃ from the Materials Project", "solid Y₂O₂(O₂) (structure by analogy)", "solid Y₂O₂(CO₃) (structure by analogy)"]}, "unpaired_electrons": {"+4": 0, "+1": 1}, "capture_of_a_carrier": {"charge_before": 1, "captures": "hole", "zero_phonon_line_eV": 1.44, "relaxation_energy_eV": 0.55, "mean_phonon_energy_meV": 65, "huang_rhys_factor": 8.4, "classical_barrier_to_nonradiative_capture_eV": 0.36, "emission_peak_if_radiative_eV": 0.89, "emission_width_at_300_K_eV": 0.48}}, "structure": {"cell": {"a": 3.579, "b": 5.394, "c": 6.826, "alpha": 91.11, "beta": 102.29, "gamma": 91.53}, "sites": [["Y", "1a", 0, 0, 0], ["Y", "2i", 0.3908, 0.468, 0.73], ["Cu", "1b", 0, 0, 0.5], ["O", "2i", 0.1236, 0.8049, 0.302], ["O", "2i", 0.1499, 0.2904, 0.388], ["O", "2i", 0.4798, 0.7428, 0.9788]], "relaxed_in": "r²SCAN", "starting_structure": "a calculated one from the Open Quantum Materials Database"}, "ground_state": {"method": "r²SCAN", "program": "our DFT code", "energy_above_hull_meV_per_atom": 20, "magnetic_order": "none"}, "notes_on_the_results": {"notes": ["Charges from +4 to −2 were calculated, in a supercell of 60 atoms whose images lie 9.9 Å apart. There, at one mean-value k-point, away from Γ, VASP relaxed 19 defect structures with PBEsol, and then, with r²SCAN, the best at each charge that the defect held. A relaxation stops, often at its first step in the second functional, once it is predicted to gain under 4 meV more in the first or 8 meV in the second, and that gain is counted. One that runs out of steps may have up to 50 meV left. The size correction (after Kumagai and Oba) uses a static permittivity of 12 to 21 by axis. Of three sites it is on the one that is lowest at a charge of −2, by 0.45 and 1.06 eV in PBEsol. Its other charges were started only there, and on another site its levels may differ.", "Aligned by the mean electrostatic potential, HSE06's valence-band top lies 0.73 eV below r²SCAN's, and its conduction-band bottom 0.46 eV above r²SCAN's, whose gap is 1.07 eV with the supercell's settings. Unless it is said below, a deep level stays put while those edges move, so its depth changes by that edge's shift.", "The level (+4/+1) is where those two charges cross, but the charge +3 may be stable between them, since its electron might trap itself in so polar a crystal, and no distortion that would trap it was calculated. Whatever that state's energy, the charges +4 and +2 cross 1.92 eV above the valence-band top and 0.34 eV below the conduction-band bottom. The level (+1/0) isn't given: a further electron may well be held like the one before it, but this method can't show how deeply. It isn't known whether the defect can turn negative.", "At a charge of +2, it has 1 O at 1.18 Å and 1 Cu at 1.94 Å, where O had 1 Cu at 1.87 Å and 3 Y at 2.35 to 2.47 Å (of which 3 Y are now 3.05 to 3.10 Å away), and lies 0.9 Å off the site, and one O atom has moved 0.8 Å towards the defect's site. At a charge of +4, it has 2 O at 1.25 Å and 1 Cu at 1.87 Å, where O had 1 Cu at 1.87 Å and 3 Y at 2.35 to 2.47 Å (of which 3 Y are now 3.45 to 3.66 Å away), and lies 1.5 Å off the site, and one O atom has moved 2.2 Å towards the defect's site. At a charge of +1 the defect has the localised electron. 39% of its orbital is on one Cu, with 38% in all on four O nearby. The Cu's 4 bonds to O, of 1.81 to 1.88 Å, lengthen by between 0.05 and 0.09 Å. Farther out, one C at 3.14 Å moves most, by 0.19 Å.", "By these energies the crystal can't form from O₂ at 1000 K and 1 bar (−1.10 eV for O), so, of the growths that its competing phases allow, the one that needs the least of that gas is taken, whether or not it is the best. These energies put the crystal 20 meV per atom above its competing phases of other formulas, which is within the functional's error, so it is taken as level with them, which narrows the chemical potentials' range or fixes them.", "At a charge of +1 the defect can capture a hole from the valence-band top, which frees 1.44 eV. The atoms then move, by 1.8 amu^½ Å in mass-weighted distance, and give 0.55 eV to phonons, so the emission peaks at 0.89 eV. Of that relaxation, 0.27 eV is the correction for the cell's size, mostly for the ions' polarisation beyond it. The motion and its forces are only those within the cell. By the forces that set off that motion, the phonons' mean energy is 65 meV, and so the Huang–Rhys factor is 8.4. That makes the band 0.45 eV wide at half its height in the cold, and 0.48 eV at 300 K. The two states' parabolas cross 0.36 eV up, which is the classical barrier to capture without light. Any error in HSE06's gap passes into these energies. This capture is at the level (+2/+1), 1.44 eV above the valence-band top and 0.82 eV below the conduction-band bottom. That isn't among the levels above, since the state at a charge of +2 misses being stable by 0.32 eV where it comes nearest. In that state, it has 1 O at 1.18 Å and 1 Cu at 1.94 Å, where O had 1 Cu at 1.87 Å and 3 Y at 2.35 to 2.47 Å (of which 3 Y are now 3.05 to 3.10 Å away), and lies 0.9 Å off the site, and one O atom has moved 0.8 Å towards the defect's site. Stiff modes rule the phonons' mean energy, so the Huang–Rhys factor is a lower bound. The hole is taken from its band's edge, though by this method it first traps itself in this crystal, by at least 0.58 eV, which would lower the zero-phonon line by as much. In our tests in GaN, this method's emission peaks were 0.15 to 0.9 eV too low.", "These further numbers aren't settled. By r²SCAN's own states, at +4, +3 and +2, without the trapped one, (+4/+3) lies 0.33 eV inside the conduction band.", "By this method an electron also traps itself in the perfect crystal, by at least 0.42 eV, so no more than the rest of its depth binds it to the defect.", "These numbers aren't settled, and are only for information. With the Fermi level at the valence-band top, the formation energy came out at 9.72 eV or less at a charge of 0. A bound isn't a run's energy, but that of the next charge with a weakly bound carrier added. In mid-gap the formation energy came out at 6.82 eV.", "The size correction reaches 2.1 eV, so the energy at a charge of +4 is less sure. No charge more positive than +4 was calculated, though it may reach one, so a level may be missing, and the formation energy too high. Only the nearest neighbours are listed, so longer bonds may be left out."]}, "run_times": {"this_property": ["Our DFT code, r²SCAN single point (10 atoms, 84 k-points): 9 s on 4 vCPUs (AMD EPYC).", "Our DFT code, HSE06 single point with band energies (10 atoms, 128 k-points, bands at 1 k-point): 2.6 min on 16 vCPUs (AMD EPYC).", "Our DFT code, r²SCAN single point with band energies (10 atoms, 144 k-points, bands at 4 k-points): 10 s on 4 vCPUs (AMD EPYC).", "Our DFT code, r²SCAN DFPT Γ-point phonons, permittivity and Born charges with their ground state (10 atoms, 192 k-points, further k-points of its own for the field's response): 38 s on 16 vCPUs (Intel Xeon).", "pydefect, finite-size charge corrections, 22 runs: 2 to 4 s each on 4 vCPUs (AMD EPYC), summing to 55 s.", "Its runs, timed or not, include those on the perfect crystal, and any on an element, but not those behind its hull of competing phases."]}}